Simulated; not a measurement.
{"material": "amorphous Ta₆₂Hf₃₈ oxide", "family": "optical oxide films and glasses", "design": {"base": "Ta", "second": "Hf", "second_percent": 38, "third": null, "third_percent": 0, "fourth": null, "fourth_percent": 0}, "nominal_atomic_percent": {"Hf": 11.48, "O": 69.79, "Ta": 18.73}, "method": "One cell of this glass, which learned potentials quenched from the melt and DFT then relaxed. One cell's values scatter about the glass's. Springs kept the hot anions from pairing. So fast a quench leaves more disorder than a real glass has, and the composition may really crystallise or unmix. VASP then calculated the cells in r²SCAN+rVV10 at one k-point, without spin. A cell counts as relaxed if no force is over 0.15 eV/Å. A learned potential proposes how the ions follow a strain or a field, and directions in which it slides are pinned. That can leave one cell's modulus a fifth too high. The moduli are Voigt's averages, an upper bound. Neighbours are counted within 1.32 times the cation's usual distance to its three nearest anions, and their means are over the cations. The mean bond length averages each kind of bond's median. The formation energy is from the elements' crystals and molecules, whose runs had their own cutoff and k-meshes, with no correction. The electrons' responses are plain r²SCAN's. The spectrum is of independent electrons on a finer mesh, with the empty bands raised by HSE06's shift. Tauc's line is fitted where α is 30,000 to 200,000 per cm, and no gap is given where it ends well below the cells' lowest transitions. The index is at 633 nm, from ε∞ in a finite field, with that spectrum's dispersion.", "check_against_measurements": {"summary": "Against measurements on dense films and bulk glasses of oxides and oxynitrides, this method's mean error, and its root-mean-square error in a change, were: density 1% low and 5% (45 cases); Young's modulus 18% low and 21% (29 cases); index 1% high and 3% (34 cases); dielectric constant κ 3% low and 37% (76 cases); Tauc gap 13% low and 23% (31 cases, and 1 with no value). Over amorphous materials of all sorts, they were 1% high and 2% for 50 bond lengths, and 1% high and 13% for 53 coordination numbers. No formation energy or thermal conductivity was compared.", "properties": {"density": {"bar": "met", "least_change_taken_as_resolved": "12%"}, "Young's modulus": {"bar": "missed, with an error in a change of 21% (23% among films), against a bar of 11% and 64% for predicting no change", "least_change_taken_as_resolved": "26%"}, "refractive index": {"bar": "missed, with an error in a change of 4.1% among films, against a bar of 3.5% and 19% for predicting no change", "least_change_taken_as_resolved": "7%"}, "dielectric constant κ": {"bar": "missed, with an error in a change of 37% (45% among films), against a bar of 15% and 90% for predicting no change", "least_change_taken_as_resolved": "57%"}, "Tauc gap": {"bar": "missed, with an error in a change of 23%, against a bar of 9% and 39% for predicting no change", "least_change_taken_as_resolved": "26%"}, "mean bond length": {"bar": "missed, with an error in a change of 2.7% among films, against a bar of 2% and 22% for predicting no change", "least_change_taken_as_resolved": "4%"}, "mean coordination number": {"bar": "missed, with an error in a change of 13% (15% among films), against a bar of 10% and 69% for predicting no change", "least_change_taken_as_resolved": "17%"}}}, "atoms_in_the_cell": {"Hf": 11, "O": 67, "Ta": 18}, "density_g_per_cm3": 8.266, "youngs_modulus_gpa": 96.741, "mean_coordination": 5.966, "mean_bond_length_angstrom": 2.026, "formation_energy_ev_per_atom": -3.253, "bulk_modulus_gpa": 83.977, "shear_modulus_gpa": 36.98, "failures": [], "structure_from_the_learned_potential": {"cubic_cell_side_angstrom": 10.958, "positions_angstrom": {"Hf": [[2.923, 2.656, 9.85], [9.232, 10.605, 2.166], [5.656, 1.531, 7.62], [6.037, 0.231, 10.413], [9.021, 5.324, 5.548], [7.805, 7.129, 2.493], [7.436, 8.121, 10.449], [8.856, 2.71, 8.663], [10.405, 10.342, 5.451], [2.641, 9.123, 9.785], [0.062, 7.494, 3.906]], "O": [[10.773, 10.102, 0.884], [3.421, 8.787, 7.652], [8.384, 3.651, 10.569], [7.357, 1.681, 6.425], [2.83, 1.26, 6.391], [2.146, 0.009, 10.702], [0.044, 7.298, 1.962], [9.021, 6.688, 4.036], [10.415, 3.91, 9.317], [8.853, 6.528, 7.116], [7.797, 4.225, 7.748], [8.73, 5.456, 1.335], [9.145, 9.872, 6.943], [6.596, 7.889, 6.993], [9.043, 0.544, 4.288], [2.116, 7.154, 4.152], [3.189, 7.052, 9.561], [1.63, 4.478, 3.393], [8.064, 6.217, 9.701], [3.878, 5.159, 4.731], [6.307, 3.56, 1.547], [4.528, 9.925, 9.64], [3.352, 6.16, 2.054], [6.991, 5.501, 5.6], [5.854, 7.304, 9.209], [8.761, 8.326, 1.162], [10.355, 1.285, 1.873], [0.636, 4.693, 0.895], [0.054, 5.757, 5.175], [2.258, 6.349, 6.644], [9.641, 0.805, 9.275], [0.714, 0.975, 4.995], [8.852, 3.487, 4.658], [2.778, 9.793, 4.959], [6.718, 0.96, 3.313], [3.16, 4.154, 8.473], [4.27, 1.265, 3.986], [4.26, 7.735, 5.302], [1.447, 2.035, 8.741], [7.042, 1.544, 9.116], [1.81, 8.324, 0.446], [7.408, 9.206, 3.104], [5.203, 5.557, 7.417], [3.409, 4.493, 10.864], [5.818, 4.712, 9.864], [4.563, 1.595, 9.427], [9.278, 8.827, 9.796], [0.694, 9.142, 9.219], [4.553, 9.066, 2.859], [5.136, 0.86, 1.317], [3.731, 3.306, 2.351], [7.629, 0.087, 1.002], [10.239, 9.359, 3.635], [10.104, 2.403, 7.05], [6.595, 6.633, 0.863], [1.532, 3.535, 6.097], [5.451, 10.641, 7.005], [1.898, 2.504, 0.69], [6.934, 9.729, 9.169], [0.606, 8.576, 5.714], [2.037, 0.432, 2.7], [0.466, 10.885, 7.263], [4.916, 3.033, 6.606], [10.668, 6.612, 10.193], [6.019, 9.268, 0.653], [5.943, 6.719, 3.346], [6.146, 3.25, 4.265]], "Ta": [[6.038, 10.179, 2.3], [4.148, 5.533, 9.222], [5.498, 9.015, 7.978], [7.037, 4.788, 0.345], [5.367, 4.565, 5.692], [1.859, 5.075, 5.198], [10.045, 10.12, 8.58], [5.256, 2.337, 2.697], [1.13, 0.79, 1.161], [7.198, 6.123, 7.931], [2.539, 8.133, 6.071], [10.08, 4.97, 10.801], [2.42, 4.558, 1.643], [2.63, 0.596, 4.638], [10.913, 8.223, 0.281], [0.952, 1.834, 6.975], [7.819, 1.95, 4.685], [4.196, 7.282, 3.445]]}}, "structure_relaxed_by_dft": {"cubic_cell_side_angstrom": 10.812, "positions_angstrom": {"Hf": [[2.824, 2.414, 9.811], [8.968, 10.487, 2.163], [5.471, 1.527, 7.4], [6.04, 0.309, 10.235], [8.935, 5.184, 5.734], [7.653, 7.045, 2.579], [7.324, 8.137, 10.403], [8.741, 2.658, 8.518], [10.309, 10.177, 5.358], [2.655, 9.04, 9.706], [10.798, 7.329, 3.882]], "O": [[10.578, 10.012, 0.884], [3.362, 8.684, 7.595], [8.257, 3.598, 10.411], [7.209, 1.736, 6.273], [3.006, 1.194, 6.278], [2.173, 0.21, 10.493], [0.037, 7.124, 1.936], [8.876, 6.561, 4.086], [10.284, 3.923, 9.114], [8.75, 6.581, 7.171], [7.84, 4.233, 7.522], [8.569, 5.395, 1.371], [9.014, 9.749, 6.836], [6.487, 7.766, 6.839], [8.963, 0.517, 4.287], [2.048, 6.988, 4.14], [3.131, 6.926, 9.496], [1.43, 4.423, 3.34], [8.024, 6.136, 9.694], [3.781, 5.117, 4.564], [6.052, 3.592, 1.422], [4.508, 9.833, 9.478], [3.265, 5.985, 2.003], [6.939, 5.517, 5.595], [5.876, 7.31, 9.122], [8.63, 8.28, 1.267], [10.179, 1.314, 1.95], [0.61, 4.677, 0.807], [0.039, 5.649, 5.274], [2.266, 6.172, 6.658], [9.552, 0.822, 9.153], [0.839, 0.913, 4.904], [8.788, 3.527, 4.527], [2.68, 9.579, 4.887], [6.884, 1.113, 3.016], [2.995, 3.967, 8.409], [4.543, 0.68, 3.69], [4.183, 7.593, 5.273], [1.371, 1.957, 8.608], [6.94, 1.601, 8.862], [1.842, 8.355, 0.565], [7.19, 9.191, 3.101], [5.034, 5.545, 7.309], [3.468, 4.257, 10.792], [5.816, 4.745, 9.557], [4.515, 1.574, 9.231], [9.185, 8.725, 9.742], [0.73, 9.044, 9.126], [4.378, 8.838, 2.787], [5.08, 0.935, 1.193], [3.539, 3.076, 2.603], [7.616, 0.11, 0.762], [10.099, 9.196, 3.565], [10.004, 2.38, 6.866], [6.451, 6.623, 0.901], [1.656, 3.399, 5.981], [5.402, 10.477, 6.77], [1.779, 2.491, 0.797], [6.904, 9.659, 8.996], [0.55, 8.368, 5.693], [2.051, 0.338, 2.66], [0.515, 10.681, 7.156], [4.821, 3.111, 6.46], [10.638, 6.598, 9.99], [5.859, 9.238, 0.684], [5.835, 6.47, 3.389], [6.045, 3.229, 4.184]], "Ta": [[5.736, 10.122, 2.354], [3.982, 5.342, 9.111], [5.434, 8.936, 7.839], [6.937, 4.83, 0.292], [5.298, 4.637, 5.574], [1.825, 4.992, 5.137], [9.92, 9.973, 8.465], [5.235, 2.355, 2.606], [1.035, 0.749, 1.208], [7.059, 6.124, 7.866], [2.472, 7.955, 6.065], [9.893, 4.992, 10.567], [2.294, 4.368, 1.648], [2.774, 0.502, 4.529], [10.796, 8.13, 0.32], [0.984, 1.768, 6.826], [7.788, 1.988, 4.564], [4.069, 7.067, 3.404]]}}, "run_times": ["melt and quench on the learned potential PET-MAD-S 1.6 (with VASP's single points, to correct its pressure), 6 runs (96 atoms): 3,017 to 8,851 s each on 4 vCPUs (AMD EPYC, Intel Xeon).", "r²SCAN+rVV10 relaxation in VASP, 6 runs (96 atoms): 338 to 1,571 s each on 16 vCPUs (AMD EPYC, Intel Xeon).", "r²SCAN response to a field in VASP, 4 runs (96 atoms): 864 to 2,220 s each on 16 vCPUs (AMD EPYC, Intel Xeon).", "r²SCAN+rVV10 force constants in VASP, 4 runs (96 atoms): 497 to 602 s each on 16 vCPUs (AMD EPYC, Intel Xeon).", "r²SCAN+rVV10 elastic constants in VASP, 6 runs (96 atoms): 756 to 1,607 s each on 16 vCPUs (AMD EPYC, Intel Xeon).", "HSE06 levels in VASP, 4 runs (96 atoms): 157 to 343 s each on 16 vCPUs (AMD EPYC, Intel Xeon).", "r²SCAN optical spectrum in VASP, 4 runs (96 atoms): 509 to 710 s each on 16 vCPUs (AMD EPYC, Intel Xeon).", "r²SCAN response to a field in VASP (again, by damped steps, as the Born charges had missed their sum rule) (96 atoms): 2,935 s on 16 vCPUs (AMD EPYC)."]}